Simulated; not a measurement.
{"material": "amorphous Sb₄₈Te₃₅Se₁₇", "nominal_atomic_percent": {"Sb": 48.0, "Se": 17.0, "Te": 35.0}, "how_its_cells_were_made": "A learned potential (a NEP) cooled 6 melts of about 100 atoms (starting temperature 1200 K) at 0.7 to 2.1 K/ps, under 0.3 GPa, and another, PET-MAD, annealed them. VASP, in r²SCAN+rVV10 without spin, then relaxed each glass's atoms and volume at 0 K. The melts were cooled under a load, which was chosen to bring six trial glasses near their measured densities. So fast a quench leaves more disorder than a real glass has, and the composition may really crystallise or unmix.", "remarks": ["Some of these results are doubtful; see the notes after them."], "cell": "Number 2 of 5. One cell's values scatter about the glass's.", "atoms_in_the_cell": {"Sb": 48, "Se": 17, "Te": 35}, "structure": {"method": "A learned potential's quench, last relaxed in r²SCAN+rVV10 by our DFT code.", "cubic_cell_side_angstrom": 15.023, "positions_angstrom": {"Sb": [[10.34, 14.06, 5.35], [2.24, 13.8, 2.94], [11.76, 5.56, 7.68], [11.11, 5.75, 1.3], [8.12, 7.56, 11.06], [9.11, 1.49, 6.34], [7.25, 13.74, 3.03], [14.19, 13.2, 7.59], [9.84, 2.28, 2.36], [9.13, 3.18, 13.25], [4.16, 1.92, 5.58], [1.48, 0.43, 14.17], [13.5, 0.93, 5.35], [4.69, 12.5, 14.94], [2.84, 6.69, 2.84], [4.1, 7.77, 9.1], [9.32, 11.55, 12.32], [7.36, 0.42, 9.91], [3.02, 6.04, 7.05], [5.96, 14.87, 6.4], [12.83, 3.28, 12.07], [8.07, 8.72, 15.01], [12.23, 9.38, 0.24], [4.97, 2.07, 13.36], [7.76, 11.5, 9.85], [5.62, 5.84, 5.82], [12.6, 7.85, 4.44], [5.17, 8.03, 1.58], [13.19, 12.32, 12.77], [0.22, 3.1, 6.24], [8.69, 14.07, 13.65], [13.79, 11.74, 3.38], [8.37, 8.8, 7.02], [10.31, 5.54, 11.2], [14.83, 0.46, 10.03], [6.0, 6.29, 12.65], [3.95, 9.96, 4.81], [1.9, 7.99, 5.26], [0.89, 10.51, 14.6], [13.94, 1.46, 2.53], [0.35, 6.35, 1.02], [2.86, 11.6, 8.69], [3.33, 10.25, 11.25], [3.15, 3.8, 9.71], [0.6, 5.23, 9.9], [6.24, 5.24, 1.6], [7.54, 2.38, 4.08], [1.08, 3.34, 0.18]], "Se": [[7.03, 12.01, 1.13], [11.41, 12.18, 10.93], [8.05, 6.06, 14.67], [3.07, 11.54, 1.74], [3.45, 6.04, 11.17], [10.17, 7.17, 6.06], [0.26, 12.84, 9.97], [9.68, 9.98, 8.89], [13.97, 9.79, 12.88], [8.79, 13.62, 8.72], [8.49, 12.3, 4.81], [12.03, 6.98, 9.81], [2.15, 12.01, 12.76], [4.26, 4.71, 3.82], [12.59, 14.96, 8.79], [0.89, 12.14, 4.77], [0.03, 4.57, 12.4]], "Te": [[3.62, 4.36, 14.65], [11.74, 2.99, 14.73], [7.06, 6.7, 8.57], [8.23, 5.15, 3.74], [2.12, 1.35, 7.48], [2.1, 7.98, 14.28], [10.35, 8.56, 13.21], [11.45, 12.37, 14.98], [9.74, 3.69, 9.21], [11.9, 10.72, 5.44], [1.55, 2.41, 2.89], [13.46, 10.49, 7.69], [6.15, 9.63, 13.06], [14.16, 7.08, 6.8], [11.39, 2.86, 5.23], [6.2, 14.14, 12.16], [4.88, 13.04, 4.53], [10.33, 8.47, 2.35], [6.34, 8.64, 4.06], [14.83, 14.06, 1.21], [13.2, 5.18, 3.15], [9.85, 0.81, 11.74], [5.07, 10.21, 7.4], [13.81, 0.62, 12.7], [13.82, 3.34, 8.72], [5.92, 3.34, 7.25], [12.97, 6.65, 14.36], [7.69, 2.02, 0.39], [10.72, 14.6, 2.59], [2.83, 1.52, 11.54], [6.51, 3.62, 11.5], [1.38, 9.17, 9.4], [14.63, 9.09, 2.48], [4.06, 0.11, 0.88], [4.72, 14.3, 8.8]]}}, "density": {"method": "The volume that VASP's r²SCAN+rVV10 gave after the learned potential's quench.", "known_error": "It was about 4% under the measured density in 32 chalcogenide glasses and films.", "g_per_cm3": 5.71}, "thermal_conductivity": {"method": "Calculated by the harmonic theory of Allen and Feldman, in r²SCAN+rVV10 without spin, by our plane-wave PAW DFT code. That relaxed the cell's atoms again at its volume, to 0.003 eV/Å, and found its force constants by perturbation theory, at 300 eV and Γ. They were interpolated to 4×4×4 wavevectors. The long-ranged forces of the Born charges are left out in this cell, where the filled and empty levels at that k-point, which may be a defect's, lie within 0.5 eV, and the levels there are smeared by 0.05 eV. A mode's diffusivity sums its couplings to the others by the heat flux, and we gave that sum's delta function a Gaussian's standard deviation of 0.28 meV, which is four spacings of the lower half of the modes. The modes have Bose–Einstein statistics, and the structure is frozen at every temperature. Anharmonicity, the long free paths of sound waves, any electrons' heat and a film's interfaces are left out.", "known_error": "It usually reads low, and it failed its check on changes. For about 35 chalcogenide glasses and films at room temperature, it gave a median of about 0.75 of the measured value, and 0.6 to 1.15 for eight in ten. Most bulk selenides read about 0.7, as did Ge₂Sb₂Te₅, the best-measured film, while one laboratory's films and two Te-rich glasses mostly read high. It followed the changes among bulk Ge–Ga–Se glasses, but among like tellurides it did worse than assuming none. Other temperatures are unchecked, and many such glasses soften or crystallise below 600 K.", "at_300_k_w_per_m_k": 0.164, "along_x_y_and_z_at_300_k_w_per_m_k": [0.152, 0.175, 0.166], "by_temperature_w_per_m_k": {"100 K": 0.154, "150 K": 0.16, "200 K": 0.163, "250 K": 0.164, "300 K": 0.164, "400 K": 0.165, "500 K": 0.165, "600 K": 0.165}}, "notes_on_the_results": {"remarks": ["3 of the 6 melts showed Bragg peaks at first, and ended amorphous only when cooled again, faster.", "1 of the 6 melts ended with crystallites or stacked layers, and is left out."]}, "run_times": ["r²SCAN+rVV10 relaxation, perturbation theory and Allen–Feldman sums in our DFT code (100 atoms): 2,863 s on 16 vCPUs (AMD EPYC)."]}